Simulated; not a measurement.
{"formula": "NpCo2", "space_group": "R3m", "property": "Mössbauer parameters", "of": {"nucleus": "237Np"}, "method": {"name": "r²SCAN", "program": "dft", "known_error": "In our tests its isomer shifts missed 6 measured ones by 6 mm/s on average, of a range of 92."}, "notes": ["The parameters are for atoms at rest. They are calculated with harder PAW data than usual. Velocities are for the γ ray of 59.54 keV. The coupling is eQVzz, for the ground level's tabulated quadrupole moment Q of +3886 mb (Stone, IAEA, INDC(NDS)-0833, 2021). A site's number counts its element's sites in the structure's order.", "The isomer shift is against NpAl₂, from the density at the nucleus by a straight line that is fitted to the measured shifts of 6 sites. So few sites, of which only one is in a metal, make the known error itself unsure. The one of Np(VI) was missed by 16 mm/s when it was left out of the fit. We haven't compared this nucleus's calculated couplings with measured ones.", "Spin–orbit coupling is left out, which can move the gradients at and beside Np. In our tests it moved some heavy elements' by next to nothing, and Bi's in Bi₂Se₃ by over half.", "The gradients are those of the magnetic state, whose order, uneven filling of the orbitals or slight distortion can give a site a gradient or an asymmetry that the structure's symmetry forbids.", "The remaining notes are on the crystal's structure and ground state.", "r²SCAN puts the magnetic metals Cr, Fe and Co too low in energy beside many of their compounds, so one that has been made can seem unstable, most of all where that element is among its competing phases.", "A partly filled 5f shell has several states in r²SCAN, and a calculation can end in one that is up to 0.1 eV per atom above the lowest, with another gap and another ranking of the magnetic orders. In our tests, r²SCAN's volumes for metals with moments on uranium, plutonium or americium ran from 6% too small to 15% too large. An order of the 5f electrons can distort a crystal far more here than it really does: in our tests it strained a cubic one by 3.5%.", "The ground state's moments on neptunium are the spins alone, without the orbital moments that spin–orbit coupling brings. The real moments on neptunium, and their order, may be quite different, and in many such metals they vanish.", "DFT can miss strong correlation in the 5f bands of neptunium, so the real states at the Fermi level may be quite different.", "r²SCAN can give a metal moments that are too large, or that the real one lacks, and can choose the wrong order."], "caution": "The crystal's structure or ground state is in some doubt; see the notes after the results.", "structure": {"cell": {"a": 4.843, "c": 13.175}, "sites": [["Np", "3a", 0, 0, 0], ["Np", "3a", 0, 0, 0.2412], ["Co", "3a", 0, 0, 0.6144], ["Co", "9b", 0.1667, 0.8333, 0.4513]], "relaxed_in": "r²SCAN", "starting_structure": "a measured one from the Crystallography Open Database"}, "values": {"sites": {"Np1": {"isomer_shift_mm_per_s": -22, "quadrupole_coupling_mm_per_s": null}, "Np2": {"isomer_shift_mm_per_s": -22, "quadrupole_coupling_mm_per_s": null}}, "mean_isomer_shift_mm_per_s": -22}, "ground_state": {"method": "r²SCAN", "program": "dft", "energy_above_hull_meV_per_atom": 2, "magnetic_order": "antiferromagnetic"}, "notes_on_the_results": {"notes": ["At Np1 the calculation gives a quadrupole coupling eQVzz of −27.12 mm/s, from Vzz = −13.9 along c (towards a neighbouring Np) and η = 0, with Vzz in 10²¹ V/m².", "At Np2 the calculation gives a quadrupole coupling eQVzz of −38.48 mm/s, from Vzz = −19.7 along c (towards a neighbouring Np) and η = 0, with Vzz in 10²¹ V/m².", "No quadrupole coupling is given as a value, since the f shell may be partly filled, and this calculation can't be relied on for which of its orbitals are filled.", "No hyperfine field is given, since at Np it usually comes mostly from the 5f electrons' orbital moment, which needs spin–orbit coupling.", "The remaining notes are on the crystal's structure and ground state.", "The crystal's relaxation began in space group Fd-3m with 6 atoms in the primitive cell, and didn't keep that symmetry.", "Against the structure on which the magnetic orders were first compared, the lowest one's relaxation strains the crystal by up to 7.2% and shifts atoms by up to 0.08 Å."]}, "run_times": {"this_property": ["r²SCAN single point with electric field gradients, 2 runs (12 atoms, spin-polarised, 800 eV cutoff): 3.1 min (500 k-points) and 6.5 min (1,323 k-points) on 16 vCPUs (AMD EPYC)."]}}